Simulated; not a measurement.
{"formula": "CaYPt2Ga2", "space_group": "P-3m1", "property": "Bader charges", "method": {"name": "r²SCAN, with Bader's analysis of the density", "program": "our DFT code", "known_error": "In our tests on over 100 crystals, our DFT code's and VASP's mean charges of an element differed by 0.01 e in the median, and by about 0.3 e at most, in perchlorates, where our DFT code's match a calculation with all the electrons."}, "notes": ["A Bader charge is not an oxidation state: in a salt it's usually smaller, and in an alloy it also counts how the atoms share the space.", "Our own script averages the atoms' charges, and gives any maximum of the density on a bond between two like atoms of a non-metal or metalloid to those atoms.", "Electrons between the atoms, as in an electride, count as an atom's unless the density has a maximum there.", "The values leave out spin–orbit coupling."], "structure": {"cell": {"a": 4.379, "c": 7.448}, "sites": [["Ca", "1a", 0, 0, 0], ["Y", "1b", 0, 0, 0.5], ["Pt", "2d", "1/3", "2/3", 0.2749], ["Ga", "2d", "1/3", "2/3", 0.7378]], "relaxed_in": "r²SCAN", "starting_structure": "a calculated one from the Alexandria database"}, "values": {"mean_charges_e": {"Ca": 1.44, "Y": 1.79, "Pt": -1.67, "Ga": 0.06}, "mean_basin_volumes_Å3": {"Ca": 13.8, "Y": 14.4, "Pt": 29.4, "Ga": 18.3}}, "ground_state": {"method": "r²SCAN", "program": "our DFT code", "energy_above_hull_meV_per_atom": 43, "magnetic_order": "none"}, "run_times": {"this_property": ["Our DFT code, r²SCAN single point with Bader charges (6 atoms, 847 k-points): 22 s on 4 vCPUs (AMD EPYC)."]}}